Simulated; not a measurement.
{"formula": "SrLaSi4N7", "space_group": "P6_3mc", "property": "electric field gradients and quadrupole couplings", "method": {"name": "r²SCAN", "program": "dft", "known_error": "In our tests on 74 crystals, 83 quadrupole couplings of various elements lay typically 10% from the measured ones, and within 25% four times in five, though small ones can be far off."}, "notes": ["The gradients are for atoms at rest. Vzz is the tensor's principal value of largest size. A coupling is the size of eQVzz/h, for the isotope's tabulated quadrupole moment Q (Stone, IAEA, INDC(NDS)-0833, 2021). A site's number counts its element's sites in the structure's order.", "The remaining notes are on the crystal's structure and ground state.", "The gap in r²SCAN is typically 20 to 30% too narrow, by our tests."], "structure": {"cell": {"a": 6.14, "c": 10.067}, "sites": [["Sr", "2b", "1/3", "2/3", 0], ["La", "2b", "1/3", "2/3", 0.363], ["Si", "2a", 0, 0, 0.4424], ["Si", "6c", 0.1744, 0.8256, 0.671], ["N", "2a", 0, 0, 0.253], ["N", "6c", 0.1483, 0.8517, 0.5041], ["N", "6c", 0.4849, 0.5151, 0.717]], "relaxed_in": "r²SCAN", "starting_structure": "a guess, made by putting other elements into another crystal's structure, and relaxing or resizing it with learned potentials"}, "values": {"sites": {"Sr": {"Vzz_1e21_V_per_m2": 0.52, "asymmetry": 0.0, "isotope": "87Sr", "quadrupole_coupling_size_MHz": 3.83, "highest_NQR_line_MHz": 0.638}, "La": {"Vzz_1e21_V_per_m2": -5.47, "asymmetry": 0.0, "isotope": "139La", "quadrupole_coupling_size_MHz": 27.3, "highest_NQR_line_MHz": 5.84}, "Si1": {"Vzz_1e21_V_per_m2": 3.76, "asymmetry": 0.0}, "Si2": {"Vzz_1e21_V_per_m2": 5.82, "asymmetry": 0.33}, "N1": {"Vzz_1e21_V_per_m2": -0.59, "asymmetry": 0.0, "Vzz_axis": "along c (towards a neighbouring Si)", "isotope": "14N", "quadrupole_coupling_size_MHz": 0.29, "highest_NQR_line_MHz": 0.217}, "N2": {"Vzz_1e21_V_per_m2": 2.91, "asymmetry": 0.56, "Vzz_axis": "towards a neighbouring Si", "isotope": "14N", "quadrupole_coupling_size_MHz": 1.44, "highest_NQR_line_MHz": 1.28}, "N3": {"Vzz_1e21_V_per_m2": 3.61, "asymmetry": 0.46, "Vzz_axis": "at right angles to c", "isotope": "14N", "quadrupole_coupling_size_MHz": 1.78, "highest_NQR_line_MHz": 1.54}}}, "ground_state": {"method": "r²SCAN", "program": "dft", "energy_above_hull_meV_per_atom": 115, "magnetic_order": "none"}, "notes_on_the_results": {"notes": ["By Löwdin's projections, N1's p orbital along the axis of Vzz holds 1.45 electrons, and the two across it 1.46 each on average; N2's p orbital along the axis of Vzz holds 1.42 electrons, and the two across it 1.56 each on average; N3's p orbital along the axis of Vzz holds 1.40 electrons, and the two across it 1.56 each on average. These counts move charge from anions to cations, so they compare only between sites with like neighbours, and to about 0.03 electron. In our tests an imbalance of under 0.2 electron followed the gradient poorly."]}, "run_times": {"this_property": ["r²SCAN single point with electric field gradients (26 atoms, 144 k-points): 20 s on 4 vCPUs (AMD EPYC).", "r²SCAN single point (26 atoms, 144 k-points): 32 s on 4 vCPUs (AMD EPYC).", "Together these used 3.5 vCPU-minutes."]}}